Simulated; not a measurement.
{"formula": "Ti3TaSn2", "space_group": "Cmmm", "property": "orbital make-up of the electronic states", "method": {"name": "r²SCAN, with Löwdin's projections of the states", "program": "our DFT code", "known_error": "In our tests on 61 crystals, our DFT code and VASP agreed within 0.05 eV on a centre and 1 point on a share nine times in ten, but another choice of orbitals often changes a share by 10 to 60% of itself, and typically moves a centre by 0.1 eV, or by 0.3 for an early metal's d and 0.7 for a metal's p."}, "notes": ["Our DFT code projects the states on free atoms' orbitals, made orthogonal by Löwdin's method, and our own script averages over energy, so counts and shares are approximate.", "A shell's centre is the mean energy of the middle 80% of its filled states, over all its element's atoms, and its marks are the means around their 10% and 90% points. Its count includes its share of the bonds, so a formally empty shell has one too.", "Energies are from the Fermi level, and states are counted down to −17 eV. A shell may have gaps between its marks, so its centre is a mean and needn't be a level. Weight in a distant band can pull a mark far out, and the centre too.", "Densities of states are of both spins, and are converged to about 5%, except beside narrow peaks and in dips. Those at the Fermi level are averaged over about 0.1 eV, so beside a steep edge they take in its tail.", "The rest of the states lies in shells that aren't named, such as most elements' outer s, or in no orbital, as between the atoms. Most metals' empty p shells aren't projected on, so their neighbours' counts and shares take in part of that weight.", "These states are calculated without spin–orbit coupling, which would split Sn 5p and Ta 5d."], "caution": "The crystal's structure or ground state is in some doubt; see the notes after the results.", "values": {"filled_shells": {"Ti 3d": {"electrons_per_atom": 3.0, "centre_eV": -1.54, "lower_mark_eV": -4.2, "upper_mark_eV": -0.3}, "Ta 5d": {"electrons_per_atom": 4.2, "centre_eV": -1.59, "lower_mark_eV": -4.1, "upper_mark_eV": -0.6}, "Sn 5s": {"electrons_per_atom": 1.3, "centre_eV": -8.32, "lower_mark_eV": -9.9, "upper_mark_eV": -4.9}, "Sn 5p": {"electrons_per_atom": 3.1, "centre_eV": -3.3, "lower_mark_eV": -5.9, "upper_mark_eV": -1.3}}, "states_at_the_fermi_level_per_eV_per_atom": 0.6, "mean_states_per_eV_per_atom_in_ranges_from_the_fermi_level": {"−1.5 to 0 eV": 0.93, "−0.3 to 0 eV": 0.66, "0 to 0.3 eV": 0.7, "0 to 1.5 eV": 1.0}, "shares_at_the_fermi_level_percent": {"Ti 3d": 73, "Ta 5d": 13, "Sn 5p": 8, "Sn 5s": 1, "the rest": 6}, "states_at_the_fermi_level_per_eV_per_atom_of_its_element": {"Ti 3d": 0.87, "Ta 5d": 0.46, "Sn 5s": 0.015, "Sn 5p": 0.14}}, "structure": {"cell": {"a": 4.396, "b": 13.384, "c": 3.731}, "sites": [["Ti", "2a", 0, 0, 0], ["Ti", "4i", 0, 0.3306, 0], ["Ta", "2c", 0.5, 0, 0.5], ["Sn", "4j", 0, 0.1564, 0.5]], "relaxed_in": "r²SCAN", "starting_structure": "a calculated one from the Alexandria database"}, "ground_state": {"method": "r²SCAN", "program": "our DFT code", "energy_above_hull_meV_per_atom": 22, "magnetic_order": "ferromagnetic", "kind_of_order_is_decided_in_this_method": false}, "notes_on_the_results": {"notes": ["Within 1.5 eV of the Fermi level the density of states, per eV and atom and averaged over about 0.1 eV, is highest (1.42) at +1.20 eV. Within 1.5 eV of the Fermi level it is lowest (0.60) at +0.05 eV.", "The remaining notes are on the crystal's structure and ground state.", "Another structure of this formula, one built by analogy with a form of Ti₃NbAl₂, in space group P-3m1, lies 13 meV per atom below the crystal.", "The magnetic order is undecided, since the lowest states are too close to rank with confidence. DFT often gives a metal weak moments that the real one lacks, so this one's may not be real."]}, "run_times": {"this_property": ["Our DFT code, r²SCAN single point with density of states (6 atoms, 810 k-points, 4,608-point k-mesh for the density of states, spin-polarised): 79 s on 16 vCPUs (Intel Xeon)."]}}